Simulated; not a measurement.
{"material": "amorphous SiO₂/largely crystalline HfO₂ with an oxide layer of 50% Ag and 50% Y, at 10.9×10¹⁴ cations/cm²", "family": "thinner and thicker dipole layers between amorphous silica and largely crystalline hafnia", "design": {"dopant": "Ag", "codopant": "Y", "share": 50, "cations": 12}, "added_cations_1e14_per_cm2": {"Ag": 5.44, "Y": 5.44}, "method": "Learned potentials made this structure. NEP89 quenched the two films, and PET-MAD relaxed them, and then, with every mass set to 25 u, melted the middle of the stack at 5000 K, held it at 3200 K for 4.5 ps, cooled it to 1400 K in 9 ps and then to 100 K, and relaxed it. r²SCAN at 500 eV (PAW, Γ point, dipole correction) then relaxed it for up to 12 steps, towards 0.12 eV/Å. Atoms tagged 0 stayed where the potentials put them, and those tagged 2 moved as one body. The undoped stacks' and crystalline oxides' values were calculated beforehand in the DFT code, with the same PAW files. A threshold shift is the vacuum step of a blank, which is the same stack with a layer of HfO₂, less this stack's. The blank's layer has as many cations as this one. What HSE06 adds to the blank is taken from a blank with eight. No cell was tested for whether bonds still join the silica to the hafnia.", "check_against_measurements": "At this dose the method failed its check. With La, Al and Y, mean shifts from the blank were 0.37 V off, where predicting no shift gives 0.29, though the three came out in the measured order. From the stack with no layer, which wasn't the check's zero, they were 0.20 V off. The measured values were interpolated or scaled from other doses, and the other elements and quantities are unchecked at this one. No measured shift was compared for Ag. Measured with Y alone, in other stacks: −0.14 V for 0.1 nm of its oxide, and −0.22 V for 0.7 nm (Zheng et al., IEEE Transactions on Electron Devices, 2022).", "limits": "There is no silicon channel, gate metal or fixed charge, and the layer was put at the interface by hand. The potentials have no explicit long-range electrostatics. PET-MAD's energies favour large dipoles more than r²SCAN's do, so it probably exaggerates differences between layers. The slab's free faces can set its gap. The melt's height is fixed by an assumed volume for each oxide, which the added thickness mostly repeats.", "note": "This is one small glass. Its step scatters from glass to glass by 0.6 to 1.2 V, depending on the layer, so only the mean of many is a prediction. A state's shares are as the DFT code divides it among the atoms, and another division would give other shares.", "zero_of_the_shifts": "The blank only adds HfO₂ to HfO₂, which should shift nothing, yet its vacuum step lies 0.41 ± 0.05 V from that of the stack with no layer, for an unknown cause. So the zero of these shifts is unsure by about that much, and those from the blank were mostly more negative than the measured ones.", "threshold_shift_of_all_cells_V": {"mean": -1.019, "standard_error": 0.088, "cells": 117, "mean_from_the_stack_with_no_layer": -0.579}, "r2SCAN": {"vacuum_step_hafnia_less_silica_eV": -1.438, "slab_gap_eV": 2.528, "highest_filled_state_shares": {"Si": 0.01, "O": 0.4, "Hf": 0.0, "Y": 0.02, "Ag": 0.57}, "lowest_empty_state_shares": {"Si": 0.02, "O": 0.47, "Hf": 0.12, "Y": 0.05, "Ag": 0.34}, "threshold_shift_V": -0.555, "largest_force_left_eV_per_angstrom": 0.078, "dopants": {"Ag": {"effective_coordination_number": 2.65, "oxygen_bond_angstrom": 2.219, "share_of_its_oxygens_on_Si": 0.71, "share_of_its_oxygens_on_Hf": 0.14}, "Y": {"effective_coordination_number": 5.46, "oxygen_bond_angstrom": 2.275, "share_of_its_oxygens_on_Si": 0.41, "share_of_its_oxygens_on_Hf": 0.63}}, "Si_O_Si_bridges": 40, "oxygens_on_one_Si": 16, "O_O_bonds": 0}, "structure_from_the_learned_potentials": {"cell_angstrom": [10.5, 10.5, 30.0], "elements": "Si Si Si O O Si O Si O O O O O Si O Si O Si O O O Si O O Si O O O O O Si Si Si O Si Si O Si O O O O Si O Si O O O O O Si Si O O O Si Si O O O Si O O Si O O O O O O O O O O Hf O Hf Hf Hf O O Hf O O O O O O Hf Hf O Hf Hf O O Hf Hf O O Hf Hf Hf O O O Hf O Hf O Hf Hf O O O O O Hf O O Hf O O O O O O O O O O Hf O O O O O Hf O O Hf O O O Hf O Y O O O Y Ag O O Ag Ag O Ag O O Ag Y Y O Y Y O O Ag", "tags": "011111111000010101011101111100100011001111100111110000000001000010010111211122221121122112212122121221212111221211121122111121211211222121222221111111111111111111111111", "positions_angstrom": [[6.223, 4.49, 6.505], [5.89, 4.523, 10.969], [7.541, 3.212, 9.014], [6.579, 3.181, 10.333], [10.04, 9.309, 11.112], [0.789, 5.72, 11.073], [0.786, 4.916, 9.621], [2.567, 1.224, 17.344], [9.746, 5.728, 11.753], [4.187, 0.811, 5.855], [7.568, 8.087, 5.956], [6.368, 3.982, 8.033], [7.666, 4.291, 5.757], [4.723, 6.752, 15.612], [9.73, 7.758, 7.438], [3.014, 3.615, 12.142], [4.166, 2.169, 8.049], [8.978, 10.397, 11.781], [9.373, 4.705, 7.692], [8.484, 1.513, 16.964], [2.443, 2.224, 11.449], [3.094, 0.708, 11.456], [4.89, 8.663, 6.31], [1.216, 2.007, 17.078], [8.158, 6.226, 12.077], [5.776, 5.783, 9.959], [7.684, 7.221, 10.87], [7.75, 0.353, 10.7], [3.679, 10.112, 8.148], [10.27, 10.38, 7.165], [7.609, 0.324, 9.059], [9.988, 9.17, 8.179], [6.169, 7.696, 6.765], [6.127, 0.39, 8.33], [6.267, 7.353, 9.943], [1.828, 5.786, 16.219], [9.416, 6.224, 5.408], [9.2, 7.764, 5.903], [9.059, 3.591, 9.69], [1.848, 4.817, 11.959], [3.832, 0.29, 12.809], [3.917, 1.819, 16.624], [1.003, 8.907, 10.477], [8.571, 9.499, 8.856], [10.389, 3.931, 8.704], [5.255, 8.374, 10.607], [8.067, 1.769, 8.444], [7.056, 4.952, 12.097], [1.236, 7.301, 10.874], [9.773, 1.148, 12.338], [9.216, 4.729, 6.062], [3.746, 9.859, 6.528], [6.428, 7.874, 8.389], [5.076, 3.48, 5.9], [2.205, 9.547, 5.988], [0.645, 10.102, 5.832], [0.906, 2.618, 6.162], [0.977, 9.071, 8.799], [0.717, 1.18, 5.36], [4.396, 4.175, 11.443], [3.995, 2.358, 6.429], [5.842, 6.102, 6.467], [2.51, 2.918, 6.036], [4.596, 0.791, 8.811], [4.337, 0.854, 10.378], [0.59, 2.769, 7.782], [10.373, 3.712, 5.486], [2.084, 9.986, 11.016], [10.183, 8.895, 5.137], [7.986, 6.714, 13.635], [3.489, 3.194, 13.608], [4.799, 8.016, 14.592], [9.736, 4.801, 23.041], [5.04, 5.354, 14.848], [4.28, 4.755, 19.177], [4.543, 8.736, 18.12], [0.987, 0.666, 23.334], [6.236, 8.574, 24.431], [2.732, 3.328, 24.433], [6.236, 10.048, 23.042], [4.41, 4.426, 17.313], [7.949, 4.628, 19.255], [6.236, 2.076, 22.848], [0.927, 1.008, 21.117], [9.825, 3.392, 19.07], [4.484, 2.031, 24.806], [0.986, 2.036, 24.806], [4.448, 0.863, 21.212], [6.355, 2.019, 20.554], [9.736, 3.33, 24.434], [2.737, 10.051, 23.048], [9.739, 2.224, 20.814], [6.233, 3.326, 24.433], [1.008, 6.425, 21.095], [0.986, 7.284, 24.807], [9.739, 8.579, 24.435], [6.505, 1.612, 17.094], [2.736, 2.078, 22.848], [7.375, 8.287, 19.468], [4.486, 0.664, 23.333], [4.484, 5.912, 23.327], [4.067, 3.569, 15.491], [6.239, 7.324, 22.844], [8.314, 4.942, 17.147], [7.982, 2.031, 24.804], [0.905, 4.908, 19.59], [2.718, 6.251, 19.139], [4.23, 10.048, 19.657], [7.987, 7.281, 24.8], [0.985, 5.917, 23.33], [6.217, 7.134, 20.718], [0.982, 4.478, 24.86], [7.925, 3.423, 20.895], [10.479, 8.421, 18.52], [2.394, 10.203, 16.767], [4.484, 4.472, 24.854], [2.619, 2.279, 20.709], [5.973, 0.485, 18.941], [9.742, 2.08, 22.85], [2.737, 8.576, 24.433], [6.356, 10.229, 16.265], [2.494, 3.684, 19.255], [6.184, 5.686, 19.274], [4.638, 3.23, 20.495], [7.984, 4.474, 24.856], [4.439, 6.018, 21.164], [9.738, 10.051, 23.046], [8.103, 0.894, 21.122], [7.963, 6.252, 21.216], [6.235, 4.798, 23.041], [2.898, 7.389, 20.811], [0.89, 3.555, 21.124], [4.487, 7.279, 24.8], [2.735, 7.328, 22.846], [9.747, 7.33, 22.847], [9.06, 3.639, 14.78], [7.985, 5.913, 23.329], [4.706, 8.545, 20.917], [2.733, 4.8, 23.045], [7.986, 0.662, 23.333], [4.488, 9.721, 24.858], [7.984, 9.723, 24.859], [0.988, 9.726, 24.863], [6.501, 8.766, 17.654], [2.923, 1.07, 18.978], [7.315, 4.773, 15.14], [0.912, 7.11, 15.947], [0.878, 5.161, 17.449], [2.41, 9.008, 19.806], [9.6, 6.88, 17.17], [4.662, 8.003, 12.516], [8.077, 9.764, 13.018], [3.266, 6.696, 16.41], [5.954, 0.002, 12.324], [9.411, 3.289, 12.2], [9.576, 5.978, 19.262], [8.504, 1.486, 14.307], [6.031, 7.079, 16.534], [6.135, 2.921, 15.593], [9.604, 10.301, 17.749], [9.99, 3.202, 16.731], [9.578, 7.731, 20.525], [6.743, 2.954, 18.701], [2.173, 8.329, 17.694], [7.102, 8.599, 14.569], [8.205, 8.355, 16.451], [2.211, 4.532, 15.356], [3.253, 10.336, 14.769]]}, "structure_after_r2SCAN": {"cell_angstrom": [10.5, 10.5, 30.0], "elements": "Si Si Si O O Si O Si O O O O O Si O Si O Si O O O Si O O Si O O O O O Si Si Si O Si Si O Si O O O O Si O Si O O O O O Si Si O O O Si Si O O O Si O O Si O O O O O O O O O O Hf O Hf Hf Hf O O Hf O O O O O O Hf Hf O Hf Hf O O Hf Hf O O Hf Hf Hf O O O Hf O Hf O Hf Hf O O O O O Hf O O Hf O O O O O O O O O O Hf O O O O O Hf O O Hf O O O Hf O Y O O O Y Ag O O Ag Ag O Ag O O Ag Y Y O Y Y O O Ag", "tags": "011111111000010101011101111100100011001111100111110000000001000010010111211122221121122112212122121221212111221211121122111121211211222121222221111111111111111111111111", "positions_angstrom": [[6.223, 4.49, 6.505], [5.881, 4.562, 10.962], [7.554, 3.229, 9.011], [6.6, 3.232, 10.34], [10.06, 9.395, 11.09], [0.766, 5.786, 11.016], [0.769, 4.973, 9.573], [2.608, 1.66, 17.131], [9.722, 5.831, 11.67], [4.187, 0.811, 5.855], [7.568, 8.087, 5.956], [6.368, 3.982, 8.033], [7.666, 4.291, 5.757], [4.643, 7.047, 15.485], [9.73, 7.758, 7.438], [2.964, 3.667, 12.081], [4.166, 2.169, 8.049], [8.967, 10.443, 11.757], [9.373, 4.705, 7.692], [8.439, 1.85, 16.594], [2.406, 2.284, 11.357], [3.077, 0.779, 11.414], [4.89, 8.663, 6.31], [1.514, 2.692, 16.634], [8.154, 6.329, 12.006], [5.731, 5.814, 9.958], [7.647, 7.284, 10.798], [7.847, 0.512, 10.636], [3.679, 10.112, 8.148], [10.27, 10.38, 7.165], [7.634, 0.36, 9.014], [9.988, 9.17, 8.179], [6.169, 7.696, 6.765], [6.127, 0.39, 8.33], [6.217, 7.382, 9.92], [1.757, 6.204, 15.967], [9.416, 6.224, 5.408], [9.2, 7.764, 5.903], [9.082, 3.565, 9.698], [1.822, 4.871, 11.885], [3.824, 0.408, 12.773], [4.082, 2.077, 16.524], [1.012, 8.955, 10.466], [8.571, 9.499, 8.856], [10.389, 3.931, 8.704], [5.184, 8.429, 10.499], [8.052, 1.806, 8.364], [7.038, 5.047, 12.096], [1.242, 7.356, 10.859], [9.74, 1.124, 12.504], [9.216, 4.729, 6.062], [3.746, 9.859, 6.528], [6.428, 7.874, 8.389], [5.076, 3.48, 5.9], [2.205, 9.547, 5.988], [0.645, 10.102, 5.832], [0.906, 2.618, 6.162], [0.977, 9.071, 8.799], [0.717, 1.18, 5.36], [4.404, 4.178, 11.464], [3.995, 2.358, 6.429], [5.842, 6.102, 6.467], [2.51, 2.918, 6.036], [4.596, 0.791, 8.811], [4.345, 0.899, 10.371], [0.59, 2.769, 7.782], [10.373, 3.712, 5.486], [2.097, 10.038, 10.988], [10.183, 8.895, 5.137], [7.977, 6.866, 13.542], [3.334, 3.251, 13.574], [4.699, 8.288, 14.442], [9.626, 5.286, 22.82], [4.975, 5.643, 14.735], [4.171, 5.196, 19.003], [4.4, 9.153, 17.898], [0.877, 1.151, 23.113], [6.126, 9.06, 24.21], [2.622, 3.813, 24.212], [6.126, 10.533, 22.82], [4.267, 4.755, 17.163], [7.838, 4.923, 18.835], [6.125, 2.561, 22.627], [0.834, 1.469, 20.901], [9.766, 3.73, 18.765], [4.374, 2.516, 24.585], [0.876, 2.521, 24.585], [4.331, 1.302, 20.985], [6.269, 2.408, 20.283], [9.625, 3.815, 24.212], [2.627, 10.536, 22.826], [9.634, 2.683, 20.58], [6.122, 3.812, 24.211], [0.884, 6.86, 20.861], [0.876, 7.769, 24.585], [9.629, 9.064, 24.214], [6.349, 1.921, 16.79], [2.626, 2.564, 22.626], [7.272, 8.691, 19.27], [4.375, 1.15, 23.111], [4.373, 6.398, 23.105], [3.945, 3.896, 15.361], [6.129, 7.81, 22.623], [8.269, 5.237, 16.804], [7.871, 2.517, 24.583], [0.784, 5.34, 19.351], [2.593, 6.695, 18.919], [4.114, 10.458, 19.45], [7.876, 7.767, 24.578], [0.875, 6.403, 23.109], [6.134, 7.529, 20.5], [0.872, 4.964, 24.638], [7.825, 3.853, 20.576], [10.381, 8.756, 18.258], [2.217, 10.661, 16.622], [4.374, 4.958, 24.633], [2.52, 2.708, 20.498], [5.88, 0.822, 18.715], [9.632, 2.566, 22.628], [2.626, 9.062, 24.212], [6.27, 10.544, 16.02], [2.395, 4.138, 19.11], [6.126, 6.045, 19.065], [4.586, 3.652, 20.244], [7.874, 4.959, 24.634], [4.327, 6.453, 20.937], [9.628, 10.536, 22.825], [7.992, 1.339, 20.912], [7.875, 6.758, 21.051], [6.125, 5.283, 22.82], [2.777, 7.825, 20.584], [0.721, 4.023, 20.898], [4.377, 7.765, 24.578], [2.624, 7.813, 22.625], [9.636, 7.815, 22.626], [9.146, 3.929, 14.508], [7.874, 6.398, 23.107], [4.608, 8.957, 20.675], [2.622, 5.286, 22.823], [7.875, 1.148, 23.112], [4.378, 10.206, 24.637], [7.874, 10.208, 24.637], [0.878, 10.212, 24.642], [6.372, 9.162, 17.479], [2.817, 1.52, 18.775], [7.309, 4.922, 14.762], [0.841, 7.53, 15.71], [0.805, 5.55, 17.183], [2.287, 9.445, 19.592], [9.509, 7.211, 16.888], [4.57, 8.178, 12.394], [7.962, 9.744, 12.834], [3.188, 7.066, 16.273], [5.956, 0.21, 12.268], [9.548, 3.342, 12.307], [9.419, 6.332, 18.998], [8.978, 1.282, 14.534], [5.915, 7.448, 16.42], [6.023, 3.226, 15.31], [9.453, 10.582, 17.391], [10.041, 3.558, 16.431], [9.452, 8.118, 20.272], [6.684, 3.243, 18.387], [2.06, 8.727, 17.474], [6.973, 8.769, 14.439], [8.098, 8.703, 16.306], [2.188, 5.022, 15.034], [3.03, 10.581, 14.652]]}, "run_times": ["melt and quench of 2 cells with the learned potential PET-MAD, 64 runs (168 atoms): 2,908 to 5,626 s each on 4 vCPUs (AMD EPYC, Intel Xeon).", "r²SCAN relaxation, 120 runs (168 atoms): 112 to 866 s each on 16 vCPUs (AMD EPYC, Intel Xeon).", "HSE06 single point, 4 runs (168 atoms): 666 to 1,757 s each on 16 vCPUs (AMD EPYC, Intel Xeon)."]}